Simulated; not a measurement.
{"formula": "Ag3CrO4F", "space_group": "P-43m", "property": "elastic stiffness", "method": {"name": "r²SCAN, from the stresses under strains of about 1% with the atoms relaxed, at 0 K", "program": "dft", "known_error": "In our tests of r²SCAN on semiconductors and insulators without moments, the bulk modulus was typically 6% from the measured one (167 crystals), and the shear modulus 4%, mostly too high (57)."}, "notes": ["The constants are the independent ones, in Voigt's notation.", "The first three moduli are a polycrystal's, as Hill's means of Reuss's and Voigt's bounds, and they give the sound speeds and the Debye temperature. The hydrostatic bulk modulus is a single crystal's, in the limit of zero pressure. The minimum conductivity is Cahill's estimate of what vibrations alone would carry in the same solid fully disordered, at high temperature, and isn't the crystal's.", "An elastically stable crystal can still have unstable vibrations.", "The remaining notes are on the crystal's structure and ground state.", "The gap in r²SCAN is typically 20 to 30% too narrow, by our tests."], "values": {"bulk_modulus_GPa": 76.4, "shear_modulus_GPa": 6.3, "young_modulus_GPa": 18.3, "poisson_ratio": 0.46, "elastically_stable": true, "elastic_constants_GPa": {"C11": 82.2, "C12": 73.5, "C44": 8.0}, "density_g_per_cm3": 5.97, "hydrostatic_bulk_modulus_GPa": 76.4, "bulk_modulus_bounds_GPa": [76.4, 76.4], "shear_modulus_bounds_GPa": [6.0, 6.5], "universal_anisotropy_index": 0.43, "bulk_over_shear_modulus": 12.2, "young_moduli_along_x_y_z_GPa": [12.8, 12.8, 12.8], "linear_compressibilities_along_x_y_z_per_TPa": [4.36, 4.36, 4.36], "longitudinal_sound_speed_km_per_s": 3.77, "transverse_sound_speed_km_per_s": 1.03, "mean_sound_speed_km_per_s": 1.17, "debye_temperature_K": 144, "minimum_lattice_thermal_conductivity_W_per_m_K": 0.55}, "structure": {"cell": {"a": 5.033}, "sites": [["Ag", "3c", 0, 0.5, 0.5], ["Cr", "1a", 0, 0, 0], ["O", "4e", 0.1896, 0.1896, 0.1896], ["F", "1b", 0.5, 0.5, 0.5]], "relaxed_in": "r²SCAN", "starting_structure": "a calculated one, made by putting other elements into a structure from the Materials Project or the Crystallography Open Database and relaxing it with the learned potential PET-OMat"}, "ground_state": {"method": "r²SCAN", "program": "dft", "energy_above_hull_meV_per_atom": 12, "magnetic_order": "none"}, "run_times": {"this_property": ["r²SCAN relaxation in a fixed cell for the elastic constants, 3 runs (9 atoms, 128 k-points): from 7 s (1 step) to 27 s (5 steps) on 4 vCPUs (AMD EPYC), summing to 60 s."]}}